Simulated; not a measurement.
{"series": "Loss of X from Al(NEt2)X2 as a radical, in the gas", "what_changes": "the ligand X", "about": "These values are gathered from the members' own records, and the series may have further members that aren't given here. A pair of members is compared in the methods that have both. The methods disagree on it if two put it in opposite orders, each by more than any stated margin, and it's otherwise too close to tell if one is within that margin. Signs are counted likewise. A percentage is null where the mean size is within the margin. Agreement between methods doesn't show that they're right.", "quantities": [{"quantity": "the reaction's enthalpy at 298 K, in kJ/mol", "methods_and_checks": ["Single points, in Gaussian bases, on PBE0-D3(BJ) structures, with shared vibrational and spin–orbit terms. CCSD(T) is in a triple-zeta basis, with MP2's correction to quadruple zeta. A member may never have been made. The check that follows covers only the members that are marked as within it. On 36 measured main-group bond enthalpies (nearly all to H, halogens or alkyls, and none of them to Ga or In), ωB97M-V is off by a mean of 10 kJ/mol (3.1%), and passes the marks that were set beforehand."], "members": [{"member": "AlH2(NEt2) (X = H)", "ωB97M-V": 367.6, "PBE0-D3(BJ)": 336.5, "r²SCAN-D4": 339.5, "ωB97M(2)": 361.6, "CCSD(T)": 360.6}, {"member": "AlMe2(NEt2) (X = Me)", "ωB97M-V": 363.1, "PBE0-D3(BJ)": 335.4, "r²SCAN-D4": 322.1, "ωB97M(2)": 354.9, "CCSD(T)": 347.6}, {"member": "AlCl2(NEt2) (X = Cl)", "ωB97M-V": 506.1, "PBE0-D3(BJ)": 481.7, "r²SCAN-D4": 484.8, "ωB97M(2)": 495.3, "CCSD(T)": 493.5}], "agreement": {"margin": 4.0, "all methods": {"on_each_member's_sign": {"agree": 3, "disagree": 0}, "on_each_pair's_order": {"agree": 2, "disagree": 0, "too_close_to_tell": 1}}, "PBE0-D3(BJ) against ωB97M-V": {"on_each_member's_sign": {"agree": 3, "disagree": 0}, "on_each_pair's_order": {"agree": 2, "disagree": 0, "too_close_to_tell": 1}, "mean_difference": -27.7, "mean_absolute_difference_as_percent_of_the_mean_size": 6.7, "mean_absolute_difference_in_changes_between_members_as_percent_of_their_mean_size": 4.7}, "r²SCAN-D4 against ωB97M-V": {"on_each_member's_sign": {"agree": 3, "disagree": 0}, "on_each_pair's_order": {"agree": 3, "disagree": 0}, "mean_difference": -30.1, "mean_absolute_difference_as_percent_of_the_mean_size": 7.3, "mean_absolute_difference_in_changes_between_members_as_percent_of_their_mean_size": 13.8}, "ωB97M(2) against ωB97M-V": {"on_each_member's_sign": {"agree": 3, "disagree": 0}, "on_each_pair's_order": {"agree": 3, "disagree": 0}, "mean_difference": -8.33, "mean_absolute_difference_as_percent_of_the_mean_size": 2.0, "mean_absolute_difference_in_changes_between_members_as_percent_of_their_mean_size": 3.4}, "CCSD(T) against ωB97M-V": {"on_each_member's_sign": {"agree": 3, "disagree": 0}, "on_each_pair's_order": {"agree": 3, "disagree": 0}, "mean_difference": -11.7, "mean_absolute_difference_as_percent_of_the_mean_size": 2.8, "mean_absolute_difference_in_changes_between_members_as_percent_of_their_mean_size": 5.9}}}, {"quantity": "the length of the bond that breaks, in Å", "methods_and_checks": ["Relaxed in PBE0-D3(BJ), in the DFT code. On 33 measured gas-phase bond lengths, PBE0-D3(BJ) is off by a mean of 0.009 Å (0.5%), and passes the marks that were set beforehand."], "members": [{"member": "AlH2(NEt2) (X = H)", "PBE0-D3(BJ)": 1.584}, {"member": "AlMe2(NEt2) (X = Me)", "PBE0-D3(BJ)": 1.956}, {"member": "AlCl2(NEt2) (X = Cl)", "PBE0-D3(BJ)": 2.085}]}]}